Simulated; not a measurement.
{"formula": "Zr3As2P", "space_group": "Immm", "property": "electric field gradients and quadrupole couplings", "method": {"name": "r²SCAN", "program": "dft", "known_error": "In our tests on 74 crystals, 83 quadrupole couplings of various elements lay typically 10% from the measured ones, and within 25% four times in five, though small ones can be far off."}, "notes": ["The gradients are for atoms at rest. Vzz is the tensor's principal value of largest size. A coupling is the size of eQVzz/h, for the isotope's tabulated quadrupole moment Q (Stone, IAEA, INDC(NDS)-0833, 2021). A site's number counts its element's sites in the structure's order."], "caution": "Some of these results are doubtful; see the notes after them.", "values": {"sites": {"Zr1": {"Vzz_1e21_V_per_m2": -1.99, "asymmetry": 0.03, "isotope": "91Zr", "quadrupole_coupling_size_MHz": 8.45, "highest_NQR_line_MHz": 2.53}, "Zr2": {"Vzz_1e21_V_per_m2": -0.06, "asymmetry": 0.69, "isotope": "91Zr", "quadrupole_coupling_size_MHz": 0.26, "highest_NQR_line_MHz": 0.072}, "As": {"Vzz_1e21_V_per_m2": -3.16, "asymmetry": 0.02, "Vzz_axis": "along b (towards a neighbouring Zr)", "isotope": "75As", "quadrupole_coupling_size_MHz": 23.7, "highest_NQR_line_MHz": 11.9}, "P": {"Vzz_1e21_V_per_m2": 1.78, "asymmetry": 0.22}}}, "structure": {"cell": {"a": 3.813, "b": 5.386, "c": 11.547}, "sites": [["Zr", "2a", 0, 0, 0], ["Zr", "4i", 0, 0, 0.3485], ["As", "4j", 0.5, 0, 0.1712], ["P", "2d", 0.5, 0, 0.5]], "relaxed_in": "r²SCAN", "starting_structure": "a calculated one from the Alexandria database"}, "ground_state": {"method": "r²SCAN", "program": "dft", "energy_above_hull_meV_per_atom": 84, "magnetic_order": "none"}, "notes_on_the_results": {"notes": ["By Löwdin's projections, As's p orbital along the axis of Vzz holds 1.33 electrons, and the two across it 1.31 each on average. These counts move charge from anions to cations, so they compare only between sites with like neighbours, and to about 0.03 electron. In our tests an imbalance of under 0.2 electron followed the gradient poorly.", "At Zr1, Zr2 and P, a coarser mesh of k-points may change the gradient by up to a quarter, or by 0.04 × 10²¹ V/m² where it is small."]}, "run_times": {"this_property": ["r²SCAN single point with electric field gradients (6 atoms, 3,087 k-points): 15 s on 16 vCPUs (AMD EPYC).", "r²SCAN single point with electric field gradients (6 atoms, 1,536 k-points): 24 s on 4 vCPUs (AMD EPYC).", "r²SCAN single point (6 atoms, 960 k-points): 23 s on 4 vCPUs (AMD EPYC).", "Together these used 7.1 vCPU-minutes."]}}